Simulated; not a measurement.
{"series": "Guests put into the same voids of amorphous W₆₄B₂₀N₁₆, in which only the guest changes", "guest": "Ru", "host": "amorphous W₆₄B₂₀N₁₆", "what": "One extra Ru atom, put in turn into each cell's roomiest void and the roomiest that lies 4.5 Å or more from that, and the lowest way that was found out of the place in which it comes to rest. That can be the site of a host atom, which it has pushed away. These are single hops, often uphill or with neighbours moving too, and not a path across the film.", "method": "Plane-wave PAW DFT in our DFT code, in neutral cells at the host's own lattice, with a Gaussian smearing of 0.1 eV and no vibrational terms. r²SCAN relaxed the atoms to about 0.025 eV/Å, and ran climbing-image elastic bands to 0.06, at the one k-point (¼, ¼, ¼) and without the program's default test that a top has only one unstable direction. Its energies are single points with a search for lower electronic states, on a shifted 2×2×2 mesh, with a smooth cutoff centred on 510 eV, and are extrapolated to no smearing. PBEsol and RPBE have the same structures, scaled to the host's volume in that functional, with no relaxation or search of their own, so a very low barrier can come out negative. They start from r²SCAN's state, or for a foreign guest from V to Ni afresh, with a moment on it.", "search": "The learned potential PET-MAD-S 1.6 let the guest fall, up to six times, to any lower state that it found within 2 Å or behind a barrier under 0.3 eV. It then pulled it in up to 16 directions until it rested in a well 2 Å or more away, and relaxed up to six of those paths. r²SCAN ran up to four of the lowest. From r²SCAN's start, another learned potential then made bands to up to 32 points around the guest, and r²SCAN ran up to three of the lowest. Where r²SCAN met a lower start, both searches proposed again from there, for up to six rounds in all. r²SCAN's lowest band from the last start that moves the guest 1.8 Å or more is given, with any that ends in a well preferred. In 2 of the voids a like guest's result pointed to a much lower path or site, so its path, or its whole structure with this guest in its place, was tried too, with more rounds from any lower start. ", "definitions": "The solution energy is the cell's with the guest, less the host's and that of an atom of the guest's element. Where the host relaxed to a lower state once the guest was taken out, that state is the reference (host_settled_by_eV). The barrier is the path's top over its start, and the top over the element is the sum of those two. Any settling of the glass along the path counts in its top and end. Where the guest's resting place includes the chief moves of a still lower state, which the same cell reached once a guest was taken out in another run, that one is the reference (host_settled_in_another_run_by_eV). An element's reference is its crystal, relaxed in each functional: hexagonal close-packed Ru. A rate is (kT/h) exp(−barrier/kT), with that prefactor assumed, for a guest that is already at the start. It ignores the hop back, and so is no rate of diffusion. Neighbours lie within 0.45 Å of the sum of the two covalent radii. Charges and volumes are Bader's, and are null where the program warned of unstable basins at or beside the guest, and for Be, whose charges proved erratic. Moments are Hirshfeld's, and in a host that is otherwise no magnet a small one on the cell alone may be an artefact. atoms_near lists those within 3.6 Å of the guest, by their x, y and z from it in Å. band is at the one k-point, and gives each image's distance of the guest from its start in Å, and its energy in eV. Of the other bands, an unfinished one was usually stopped as too high, so its top is no saddle, and one to no well ends under 0.05 eV below its top. band's_warnings are the program's own codes. estimated_change_at_a_relaxed_volume_eV comes from the pressures and the bulk modulus, and isn't included in any value.", "lab_check": "This missed its check. It rests on three loose measurements of Cu's activation energy, with a mark of 25% on average. The last probably includes the energy of solution, and our mean top over the element is 58% under it. We found no value that we could use for amorphous Ta–N, Ta–Si–N, Ti–Si–N, W–N or a carbide. In 32 scored cases in metallic glasses the same barrier was on average 53% off, and too low in all. So these single hops' barriers and rates shouldn't be taken for those of long-range diffusion. No solution energy was checked.", "known_errors": "Sites differ, so in nitrides and carbides a case's mean solution energy has a standard error of about 0.24 eV (34% of its typical size), and its mean barrier one of 0.23 eV (18%). In other hosts those are 0.16 eV (26%) and 0.18 eV (16%). A missed path leaves a barrier too high, and a missed site leaves a solution energy too high and usually its barrier too low. A settling of the glass that no run exposed counts as binding, and leaves a solution energy too low. The later rounds of the search lowered the first round's top by over 0.1 eV in 161 of 791 voids. In 5% of hops the motion across the top is chiefly the host's, so the barrier of the guest's own step may differ. In 15 cases, a search twice as hard from another seed moved 90 solution energies by a mean of 0.24 eV (31% of their mean size): 22 down and 14 up by over 0.1 eV, and at worst by 2.0. It moved 88 barriers by a mean of 0.29 eV (22% of their mean size): 22 down and 24 up by over 0.1 eV, and at worst by 2.5. It moved those 15 cases' mean barriers by a mean of 0.16 eV (12% of their mean size). Going from the one k-point to the mesh moved 1309 barriers of voids and vacancies by a mean of 0.05 eV (5% of their mean size), and a 3×3×3 mesh then moved 16 voids' barriers by a mean of 0.02 eV (1% of their mean size). VASP's r²SCAN, on the same structures, differed from 23 barriers by a mean of 0.005 eV (0.5% of their mean size). The test of a top's order left 13 voids' barriers unchanged, 12 of them in metallic glasses. Three more, in trial cells of nitrides, gave no comparison, as the repeat found a lower start. No larger cell was tried.", "the_host": {"cells": "3 periodic cells with no surface, chosen from four or five for a low energy and no strong Bragg peak, though so small a cell can be partly ordered or demixed. Learned potentials quenched them from the melt (NEP89, under 1 GPa, at about 10 and 200 K/ps; PET-MAD-S 1.6 at about 400 K/ps), with springs to keep hot anions from pairing. The learned PET-MAD-S 1.6 annealed each briefly and kept whichever of 630 or more local disturbances, swaps of unlike atoms among them, lowered it, and r²SCAN relaxed it to about zero stress. Such a glass can still settle further, and a deposited film can be more porous, less pure or crystalline.", "atoms_in_a_cell": {"B": 22, "N": 18, "W": 70}, "in_r²SCAN_without_spin": {"density_g_cm3": 16.06, "one_cell's_rough_bulk_modulus_GPa": 290, "states_at_the_Fermi_level_per_eV_and_atom": 0.43, "mean_Bader_charges_e": {"B": -0.95, "N": -1.54, "W": 0.7}}}, "over_the_voids": {"solution_energy_eV": {"count": 6, "mean": {"r²SCAN": 0.13, "PBEsol": 0.05, "RPBE": 0.19}, "r²SCAN's_range": [0.58], "r²SCAN's_standard_error": 0.2, "methods'_agreement_beyond_0.05_eV": {"on_each_member's_sign": {"agree": 6, "disagree": 0}, "on_each_pair's_order": {"agree": 12, "disagree": 2, "too_close_to_tell": 1}}}, "barrier_eV": {"count": 6, "mean": {"r²SCAN": 2.21, "PBEsol": 2.24, "RPBE": 2.07}, "r²SCAN's_range": [1.86, 2.75], "r²SCAN's_standard_error": 0.16, "methods'_agreement_beyond_0.05_eV": {"on_each_member's_sign": {"agree": 6, "disagree": 0}, "on_each_pair's_order": {"agree": 12, "disagree": 1, "too_close_to_tell": 2}}}, "top_over_the_element_eV": {"count": 6, "mean": {"r²SCAN": 2.34, "PBEsol": 2.29, "RPBE": 2.26}, "r²SCAN's_range": [1.46], "r²SCAN's_standard_error": 0.22, "methods'_agreement_beyond_0.05_eV": {"on_each_member's_sign": {"agree": 6, "disagree": 0}, "on_each_pair's_order": {"agree": 13, "disagree": 1, "too_close_to_tell": 1}}}}, "voids": [{"cell": 1, "doubts": ["Some of these results are doubtful; see the notes after them."], "solution_energy_eV": {"PBEsol": -0.54, "RPBE": -0.48}, "barrier_eV": {"r²SCAN": 2.75, "PBEsol": 2.8, "RPBE": 2.66}, "top_over_the_element_eV": {"r²SCAN": 2.19, "PBEsol": 2.26, "RPBE": 2.18}, "end_over_start_eV": {"r²SCAN": 0.41, "PBEsol": 0.5, "RPBE": 0.4}, "log10_of_the_hop's_rate_per_s": {"100 °C": {"r²SCAN": -24.3, "PBEsol": -25.0, "RPBE": -23.0, "spread": 2.0}, "400 °C": {"r²SCAN": -7.5, "PBEsol": -7.8, "RPBE": -6.8, "spread": 1.0}}, "in_r²SCAN": {"start's_distance_from_the_void_Å": 0.3, "at_the_start": {"neighbours": {"N": {"count": 1, "shortest_Å": 1.99, "mean_Å": 1.99}, "W": {"count": 9, "shortest_Å": 2.49, "mean_Å": 2.79}}, "charge_e": -0.4, "volume_Å³": 15.4, "moment_μB": 0.0, "atoms_near": "N -1.63 -0.53 1.00; W 1.48 0.81 1.83; W -1.10 0.95 -2.12; W 0.80 -1.44 -1.98; W -1.18 -2.37 0.00; W 1.53 -2.21 0.53; W -1.25 2.46 0.14; W 1.21 2.25 -1.21; N -0.06 2.31 1.82; N -2.64 1.11 -0.74; N 1.39 -1.30 2.28; W -1.08 0.99 2.89; W 3.19 -0.47 -0.51; N -2.73 -1.80 -1.23; N 2.97 1.35 -1.36; W -3.27 0.69 1.16"}, "host_atoms_displaced_over_1_Å_at_the_start": {"B": 2}, "rise_in_the_cell's_pressure_on_insertion_GPa": 2.3, "estimated_change_at_a_relaxed_volume_eV": {"solution_energy": -0.08, "barrier": -0.16}, "at_the_top": {"neighbours": {"N": {"count": 2, "shortest_Å": 2.04, "mean_Å": 2.18}, "W": {"count": 8, "shortest_Å": 2.46, "mean_Å": 2.86}}, "charge_e": -0.01, "volume_Å³": 16.4, "moment_μB": 0.7, "cell's_moment_μB": 0.9, "moment's_size_in_each_method_μB": {"r²SCAN": 0.7, "PBEsol": 0.0, "RPBE": 0.0}}, "moving_most_across_the_top": "the guest", "at_the_end": {"neighbours": {"B": {"count": 1, "shortest_Å": 2.29, "mean_Å": 2.29}, "N": {"count": 2, "shortest_Å": 2.13, "mean_Å": 2.16}, "W": {"count": 10, "shortest_Å": 2.63, "mean_Å": 2.9}}, "charge_e": -0.1, "volume_Å³": 14.7, "moment_μB": 0.0}, "jump_Å": 3.42, "neighbours_left_behind": 7, "other_atoms_that_moved_over_1_Å": ["W 2.2", "N 1.1"], "band": [[0.0, 0.0], [0.1, 0.35], [0.1, 1.36], [0.1, 1.49], [0.1, 0.64], [0.8, 1.53], [1.7, 2.62], [2.4, 2.15], [3.1, 1.32], [3.4, 0.95], [3.4, 0.53]], "other_bands'_tops_eV": ["3.33 (unfinished)", "4.31 (unfinished)", "4.82 (unfinished)"], "moved_with_spin": false, "rise_in_the_cell's_pressure_from_start_to_top_GPa": 1.72}, "notes_on_the_results": {"doubts": ["The guest was still finding lower places when its search ended, so fewer ways out of the last were tried."]}}, {"cell": 1, "took_the_site_of_a_host_atom": "W", "solution_energy_eV": {"r²SCAN": -0.39, "PBEsol": -0.4, "RPBE": -0.25}, "barrier_eV": {"r²SCAN": 1.86, "PBEsol": 1.82, "RPBE": 1.75}, "top_over_the_element_eV": {"r²SCAN": 1.46, "PBEsol": 1.43, "RPBE": 1.5}, "end_over_start_eV": {"r²SCAN": 1.19, "PBEsol": 1.35, "RPBE": 1.1}, "log10_of_the_hop's_rate_per_s": {"100 °C": {"r²SCAN": -12.2, "PBEsol": -11.7, "RPBE": -10.7, "spread": 1.5}, "400 °C": {"r²SCAN": -0.8, "PBEsol": -0.5, "RPBE": 0.1, "spread": 0.9}}, "in_r²SCAN": {"start's_distance_from_the_void_Å": 3.3, "at_the_start": {"neighbours": {"B": {"count": 1, "shortest_Å": 2.14, "mean_Å": 2.14}, "N": {"count": 1, "shortest_Å": 2.22, "mean_Å": 2.22}, "W": {"count": 11, "shortest_Å": 2.61, "mean_Å": 2.91}}, "charge_e": -0.39, "volume_Å³": 15.5, "moment_μB": 0.0, "atoms_near": "B -2.11 0.11 -0.34; N 0.64 -0.19 2.11; W 0.54 2.44 -0.75; W -1.16 -2.40 -0.54; W 0.63 1.91 1.92; W 0.20 -1.27 -2.48; W -1.32 0.02 2.53; W 1.48 -2.46 -0.20; W 2.53 -0.42 1.38; W -1.94 2.12 0.69; W -1.44 1.06 -2.39; N -2.75 -1.17 -0.09; N 2.10 1.45 -1.57; W 2.73 -0.44 -1.48; W 0.43 -2.28 2.46"}, "host_atoms_displaced_over_1_Å_at_the_start": {"B": 1, "W": 1}, "rise_in_the_cell's_pressure_on_insertion_GPa": 2.31, "estimated_change_at_a_relaxed_volume_eV": {"solution_energy": -0.09, "barrier": -0.04}, "at_the_top": {"neighbours": {"B": {"count": 1, "shortest_Å": 2.34, "mean_Å": 2.34}, "N": {"count": 2, "shortest_Å": 1.96, "mean_Å": 1.99}, "W": {"count": 11, "shortest_Å": 2.59, "mean_Å": 2.99}}, "charge_e": -0.04, "volume_Å³": 15.1, "moment_μB": 0.0, "atoms_near": "N -0.49 0.24 -1.89; N 0.99 -0.08 1.75; B -1.70 0.85 -1.36; W -0.97 0.18 2.39; W -0.89 -2.26 -1.13; W 0.86 2.09 1.50; W 0.69 2.50 -1.32; W 2.80 -0.29 0.80; W -1.64 2.43 0.33; W 0.75 -2.17 1.89; W 1.76 -2.29 -0.76; W -3.25 0.21 0.58; W 0.45 -1.09 -3.10; N 2.29 1.51 -2.08; W -2.48 -2.19 1.23"}, "moving_most_across_the_top": "N, 2.0 Å from the guest", "at_the_end": {"neighbours": {"B": {"count": 1, "shortest_Å": 2.04, "mean_Å": 2.04}, "W": {"count": 8, "shortest_Å": 2.45, "mean_Å": 2.78}}, "charge_e": -0.63, "volume_Å³": 16.9, "moment_μB": 0.0}, "jump_Å": 2.12, "neighbours_left_behind": 8, "other_atoms_that_moved_over_1_Å": ["N 3.5", "B 1.5", "W 1.2"], "band": [[0.0, 0.0], [0.1, 0.11], [0.2, 1.04], [0.3, 1.62], [0.3, 1.23], [0.6, 1.82], [0.6, 1.47], [1.3, 1.61], [2.1, 1.59], [2.1, 1.41], [2.1, 1.14]], "other_bands'_tops_eV": ["3.91 (unfinished)", "4.56 (unfinished)", "5.16 (unfinished)", "5.70 (unfinished)", "5.98 (unfinished)", "4.48 (unfinished)"], "moved_with_spin": false, "rise_in_the_cell's_pressure_from_start_to_top_GPa": 0.51}}, {"cell": 2, "barrier_eV": {"r²SCAN": 1.93, "PBEsol": 1.92, "RPBE": 1.77}, "end_over_start_eV": {"r²SCAN": 1.38, "PBEsol": 1.39, "RPBE": 1.27}, "log10_of_the_hop's_rate_per_s": {"100 °C": {"r²SCAN": -13.2, "PBEsol": -13.0, "RPBE": -11.0, "spread": 2.2}, "400 °C": {"r²SCAN": -1.3, "PBEsol": -1.2, "RPBE": -0.1, "spread": 1.2}}, "host_settled_in_another_run_by_eV": {"r²SCAN": 0.15}, "in_r²SCAN": {"start's_distance_from_the_void_Å": 0.6, "at_the_start": {"neighbours": {"B": {"count": 1, "shortest_Å": 2.08, "mean_Å": 2.08}, "N": {"count": 2, "shortest_Å": 2.16, "mean_Å": 2.23}, "W": {"count": 7, "shortest_Å": 2.55, "mean_Å": 2.67}}, "charge_e": -0.3, "volume_Å³": 14.8, "moment_μB": 0.0, "atoms_near": "B -1.19 -1.09 1.32; N -1.28 -0.08 -1.73; N -0.81 2.17 -0.07; W 0.04 1.54 -2.02; W 2.35 -0.55 0.83; W 1.14 2.26 0.61; W -1.72 1.05 1.70; W 1.03 -2.01 -1.42; W -1.95 -1.81 -0.75; W 0.40 -2.65 1.21; N 1.30 -1.33 2.53; N 2.83 -0.78 -1.19; N 3.10 1.44 0.53; W -0.44 -0.89 3.45"}, "host_atoms_displaced_over_1_Å_at_the_start": {"N": 2}, "rise_in_the_cell's_pressure_on_insertion_GPa": 1.6, "estimated_change_at_a_relaxed_volume_eV": {"solution_energy": -0.03, "barrier": -0.01}, "at_the_top": {"neighbours": {"B": {"count": 1, "shortest_Å": 2.09, "mean_Å": 2.09}, "N": {"count": 1, "shortest_Å": 2.46, "mean_Å": 2.46}, "W": {"count": 9, "shortest_Å": 2.44, "mean_Å": 2.86}}, "charge_e": -0.59, "volume_Å³": 16.3, "moment_μB": 0.0, "atoms_near": "B -1.44 -1.18 0.95; W 2.43 -0.01 -0.13; W -1.97 1.29 0.70; N 1.64 -1.45 1.14; W 0.15 -2.58 0.20; W 0.51 -1.19 -2.39; W 0.88 2.63 -0.32; W -2.06 -1.43 -1.34; N -1.08 2.52 -1.04; N -1.20 0.03 -2.68; W -0.94 -0.44 3.01; W -0.07 1.78 -2.69; N -1.25 1.53 2.66; N 2.65 -0.42 -2.11; W 0.78 1.83 2.83; N 2.87 1.93 -0.45; N 1.31 -3.06 -1.31"}, "moving_most_across_the_top": "the guest", "at_the_end": {"neighbours": {"B": {"count": 1, "shortest_Å": 2.1, "mean_Å": 2.1}, "N": {"count": 1, "shortest_Å": 2.11, "mean_Å": 2.11}, "W": {"count": 9, "shortest_Å": 2.38, "mean_Å": 2.81}}, "charge_e": -0.45, "volume_Å³": 15.1, "moment_μB": 0.0}, "jump_Å": 2.01, "neighbours_left_behind": 5, "other_atoms_that_moved_over_1_Å": [], "band": [[0.0, 0.0], [0.1, 0.54], [0.3, 1.3], [1.0, 1.93], [1.5, 1.85], [1.9, 1.73], [2.0, 1.42]], "other_bands'_tops_eV": ["2.15", "2.07 (unfinished)", "2.54 (unfinished)", "2.64 (unfinished)", "2.67 (unfinished)", "2.92 (unfinished)"], "proposed_paths_that_gave_no_band": 1, "moved_with_spin": false, "rise_in_the_cell's_pressure_from_start_to_top_GPa": 0.25}}, {"cell": 2, "solution_energy_eV": {"r²SCAN": 0.28, "PBEsol": 0.35, "RPBE": 0.19}, "barrier_eV": {"r²SCAN": 2.26, "PBEsol": 2.22, "RPBE": 2.12}, "top_over_the_element_eV": {"r²SCAN": 2.53, "PBEsol": 2.57, "RPBE": 2.31}, "end_over_start_eV": {"r²SCAN": 1.85, "PBEsol": 1.77, "RPBE": 1.75}, "log10_of_the_hop's_rate_per_s": {"100 °C": {"r²SCAN": -17.6, "PBEsol": -17.1, "RPBE": -15.8, "spread": 1.8}, "400 °C": {"r²SCAN": -3.8, "PBEsol": -3.5, "RPBE": -2.7, "spread": 1.1}}, "in_r²SCAN": {"start's_distance_from_the_void_Å": 1.2, "at_the_start": {"neighbours": {"B": {"count": 2, "shortest_Å": 2.07, "mean_Å": 2.07}, "W": {"count": 10, "shortest_Å": 2.47, "mean_Å": 2.89}}, "charge_e": -0.67, "volume_Å³": 15.5, "moment_μB": 0.0, "atoms_near": "B -0.81 -1.66 0.92; B 1.14 1.35 1.10; W 1.42 -0.40 -1.98; W 1.14 -0.96 2.05; W -1.22 -1.74 -1.44; W -1.15 2.25 0.59; W -1.42 1.05 -2.25; W 0.77 2.55 -1.16; W 0.80 -3.01 -0.05; W -2.92 -0.90 0.65; N -2.70 1.01 1.27; W -0.47 1.28 2.98; N 2.13 1.45 -2.19; N 1.87 -2.36 -1.57; B -3.06 -0.21 -1.49; W 3.30 -0.07 0.93; B 2.71 2.21 0.63"}, "host_atoms_displaced_over_1_Å_at_the_start": {"W": 1}, "rise_in_the_cell's_pressure_on_insertion_GPa": 3.84, "estimated_change_at_a_relaxed_volume_eV": {"solution_energy": -0.24, "barrier": -0.09}, "at_the_top": {"neighbours": {"B": {"count": 2, "shortest_Å": 1.94, "mean_Å": 2.13}, "N": {"count": 1, "shortest_Å": 2.23, "mean_Å": 2.23}, "W": {"count": 9, "shortest_Å": 2.49, "mean_Å": 2.88}}, "charge_e": -0.35, "volume_Å³": 15.1, "moment_μB": 0.0}, "moving_most_across_the_top": "the guest", "at_the_end": {"neighbours": {"B": {"count": 2, "shortest_Å": 1.96, "mean_Å": 2.0}, "N": {"count": 1, "shortest_Å": 2.09, "mean_Å": 2.09}, "W": {"count": 9, "shortest_Å": 2.46, "mean_Å": 2.8}}, "charge_e": -0.4, "volume_Å³": 14.7, "moment_μB": 0.0}, "jump_Å": 2.33, "neighbours_left_behind": 6, "other_atoms_that_moved_over_1_Å": [], "band": [[0.0, 0.0], [0.2, 0.3], [0.5, 1.08], [1.0, 2.24], [1.4, 2.32], [1.6, 2.34], [1.9, 2.28], [2.2, 2.12], [2.3, 1.98]], "other_bands'_tops_eV": ["2.37", "2.67 (unfinished)", "2.79 (unfinished)", "3.68 (unfinished)", "4.49 (unfinished)"], "moved_with_spin": false, "rise_in_the_cell's_pressure_from_start_to_top_GPa": 0.7}}, {"cell": 3, "took_the_site_of_a_host_atom": "B", "solution_energy_eV": {"r²SCAN": 0.52, "PBEsol": 0.34, "RPBE": 0.67}, "barrier_eV": {"PBEsol": 2.62, "RPBE": 2.38}, "top_over_the_element_eV": {"PBEsol": 2.96, "RPBE": 3.04}, "end_over_start_eV": {"PBEsol": 2.25, "RPBE": 2.08}, "log10_of_the_hop's_rate_per_s": {"100 °C": {"r²SCAN": -22.3, "PBEsol": -22.5, "RPBE": -19.2, "spread": 3.3}, "400 °C": {"r²SCAN": -6.4, "PBEsol": -6.5, "RPBE": -4.7, "spread": 1.8}}, "in_r²SCAN": {"start's_distance_from_the_void_Å": 1.4, "at_the_start": {"neighbours": {"B": {"count": 1, "shortest_Å": 2.14, "mean_Å": 2.14}, "N": {"count": 2, "shortest_Å": 2.23, "mean_Å": 2.28}, "W": {"count": 9, "shortest_Å": 2.62, "mean_Å": 2.86}}, "charge_e": -0.23, "volume_Å³": 15.1, "moment_μB": 0.0}, "host_atoms_displaced_over_1_Å_at_the_start": {"B": 1, "W": 1}, "rise_in_the_cell's_pressure_on_insertion_GPa": 1.33, "estimated_change_at_a_relaxed_volume_eV": {"solution_energy": -0.02, "barrier": -0.13}, "at_the_top": {"neighbours": {"B": {"count": 2, "shortest_Å": 2.13, "mean_Å": 2.18}, "N": {"count": 1, "shortest_Å": 2.27, "mean_Å": 2.27}, "W": {"count": 6, "shortest_Å": 2.46, "mean_Å": 2.63}}, "charge_e": -0.23, "volume_Å³": 14.6, "moment_μB": 0.0, "atoms_near": "B -0.55 1.97 0.60; B -0.18 -1.14 1.90; N -0.02 0.54 -2.20; W -2.13 -1.02 0.68; W -1.80 1.20 -1.23; W 0.86 -1.24 -2.00; W 2.15 -0.64 1.19; W 0.03 1.03 2.48; N 2.52 -0.82 -0.94; B -1.05 -2.54 -1.18; W 0.06 -2.98 0.73; B -1.82 3.03 0.04"}, "moving_most_across_the_top": "the guest", "at_the_end": {"neighbours": {"B": {"count": 3, "shortest_Å": 2.1, "mean_Å": 2.29}, "W": {"count": 8, "shortest_Å": 2.51, "mean_Å": 2.77}}, "charge_e": -0.55, "volume_Å³": 15.7, "moment_μB": 0.0}, "jump_Å": 2.36, "neighbours_left_behind": 6, "other_atoms_that_moved_over_1_Å": ["W 2.0", "B 1.4", "B 1.2"], "band": [[0.0, 0.0], [0.0, 0.15], [0.0, -0.02], [0.1, 0.19], [0.2, 0.38], [0.3, 0.67], [0.8, 1.75], [1.5, 2.54], [1.9, 2.39], [2.1, 2.15], [2.4, 2.09]], "band's_warnings": ["neb_end_point"], "other_bands'_tops_eV": ["2.74 (unfinished)", "3.30 (unfinished)", "3.69 (unfinished)", "4.06 (unfinished)"], "moved_with_spin": false, "rise_in_the_cell's_pressure_from_start_to_top_GPa": 1.95}}, {"cell": 3, "solution_energy_eV": {"r²SCAN": 0.58, "PBEsol": 0.42, "RPBE": 0.55}, "barrier_eV": {"r²SCAN": 1.88, "PBEsol": 2.05, "RPBE": 1.74}, "top_over_the_element_eV": {"r²SCAN": 2.46, "PBEsol": 2.47, "RPBE": 2.29}, "end_over_start_eV": {"r²SCAN": 1.06, "PBEsol": 1.3, "RPBE": 1.05}, "log10_of_the_hop's_rate_per_s": {"100 °C": {"r²SCAN": -12.5, "PBEsol": -14.8, "RPBE": -10.6, "spread": 4.2}, "400 °C": {"r²SCAN": -0.9, "PBEsol": -2.2, "RPBE": 0.1, "spread": 2.3}}, "in_r²SCAN": {"start's_distance_from_the_void_Å": 0.1, "at_the_start": {"neighbours": {"B": {"count": 2, "shortest_Å": 2.18, "mean_Å": 2.22}, "N": {"count": 2, "shortest_Å": 1.98, "mean_Å": 2.08}, "W": {"count": 8, "shortest_Å": 2.52, "mean_Å": 2.72}}, "charge_e": -0.17, "volume_Å³": 13.3, "moment_μB": 0.0}, "host_atoms_displaced_over_1_Å_at_the_start": {"N": 1}, "rise_in_the_cell's_pressure_on_insertion_GPa": 2.18, "estimated_change_at_a_relaxed_volume_eV": {"solution_energy": -0.07, "barrier": -0.05}, "at_the_top": {"neighbours": {"B": {"count": 2, "shortest_Å": 2.07, "mean_Å": 2.16}, "W": {"count": 8, "shortest_Å": 2.56, "mean_Å": 2.84}}, "charge_e": -0.37, "volume_Å³": 15.7, "moment_μB": 0.0}, "moving_most_across_the_top": "the guest", "at_the_end": {"neighbours": {"B": {"count": 3, "shortest_Å": 2.09, "mean_Å": 2.26}, "N": {"count": 1, "shortest_Å": 2.03, "mean_Å": 2.03}, "W": {"count": 8, "shortest_Å": 2.61, "mean_Å": 2.84}}, "charge_e": -0.26, "volume_Å³": 15.6, "moment_μB": 0.0}, "jump_Å": 2.51, "neighbours_left_behind": 7, "other_atoms_that_moved_over_1_Å": ["W 2.1"], "band": [[0.0, 0.0], [0.2, 0.56], [0.6, 1.66], [1.0, 1.62], [1.4, 1.42], [1.4, 2.03], [2.5, 1.2]], "other_bands'_tops_eV": ["2.21", "2.21 (unfinished)", "2.89 (unfinished)", "2.95 (unfinished)", "3.17 (unfinished)"], "moved_with_spin": false, "rise_in_the_cell's_pressure_from_start_to_top_GPa": 0.63}}], "run_times": ["a search for paths on the learned potential PET-MAD-S 1.6 (111 atoms): 4,655 s on 16 vCPUs (AMD EPYC).", "r²SCAN relaxations and elastic bands in our DFT code, for a guest in a void, 15 runs (111 atoms): 34 to 144 s each on one H100.", "searches for saddles and their ends with a learned potential, and not DFT, 11 runs (111 atoms): 36 to 121 s each on one shared H100.", "r²SCAN relaxations and elastic bands in our DFT code, for a guest in a void, 11 runs (111 atoms): 42 to 189 s each on one H200.", "a search for paths on the learned potential PET-MAD-S 1.6, 6 runs (111 atoms): 1,060 to 2,456 s each on 4 vCPUs (AMD EPYC, Intel Xeon).", "searches for lower electronic states, and single points in r²SCAN, PBEsol and RPBE, in our DFT code, 2 runs (111 atoms): 80 to 90 s each on one H100.", "searches for lower electronic states, and single points in r²SCAN, PBEsol and RPBE, in our DFT code, 7 runs (110 to 111 atoms): 34 to 99 s each on one H200.", "r²SCAN relaxation of an element's crystal in our DFT code (2 atoms): 12 s on 8 vCPUs (AMD EPYC).", "PBEsol relaxation of an element's crystal in our DFT code (2 atoms): 9 s on 8 vCPUs (AMD EPYC).", "RPBE relaxation of an element's crystal in our DFT code (2 atoms): 8 s on 8 vCPUs (AMD EPYC)."]}